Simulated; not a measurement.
{"formula": "Mg2ZnNpO6", "space_group": "R3", "property": "band gap", "method": {"name": "HSE06, without phonons or spin–orbit coupling", "program": "dft", "known_error": "We have no test on such magnets, and in our tests on four magnetic dioxides of actinides HSE06 missed the measured gap by 0.3 eV on average."}, "notes": ["The least direct gap is taken within one spin.", "Spin–orbit coupling, which is left out, splits a partly filled f shell, and may change this gap markedly.", "Coordinates of k are in the reciprocal axes of the conventional cell.", "The remaining notes are on the crystal's structure and ground state.", "A partly filled 5f shell has several states in r²SCAN, and a calculation can end in one that is up to 0.1 eV per atom above the lowest, with another gap and another ranking of the magnetic orders.", "The ground state's moments on neptunium are the spins alone, without the orbital moments that spin–orbit coupling brings. The real moments on neptunium, and their order, may be quite different, or they may vanish.", "r²SCAN puts the filled 5f levels of neptunium too high and the empty ones too low, so the real gap may be much wider than r²SCAN's, as it was by 1.5 to 2 eV in our tests of three dioxides.", "r²SCAN can choose the wrong magnetic order, or give one to a crystal that really has none."], "caution": "The crystal's structure or ground state is in some doubt; see the notes after the results.", "values": {"band_gap_eV": 3.53, "gap_type": "between opposite spins", "valence_top_at": "zone-boundary point k = (0.5, 0, 0.5)", "conduction_bottom_at": "zone-boundary point k = (0, 0, 1.5)", "least_direct_gap_eV": 3.86, "least_direct_gap_at": "zone-boundary point k = (0.5, 0, 0.5)", "band_gap_with_spin_orbit_eV": null}, "structure": {"cell": {"a": 5.275, "c": 14.21}, "sites": [["Mg", "3a", 0, 0, 0], ["Mg", "3a", 0, 0, 0.4919], ["Zn", "3a", 0, 0, 0.2076], ["Np", "3a", 0, 0, 0.6983], ["O", "9b", 0.03, 0.3574, 0.7677], ["O", "9b", 0.033, 0.6672, 0.2704]], "relaxed_in": "r²SCAN", "starting_structure": "a calculated one from the Alexandria database"}, "ground_state": {"method": "r²SCAN", "program": "dft", "energy_above_hull_meV_per_atom": 47, "band_gap_eV": 1.98, "band_gap_with_spin_orbit_eV": 1.82, "magnetic_order": "ferromagnetic", "kind_of_order_is_decided_in_this_method": false}, "notes_on_the_results": {"notes": ["The valence top is in the minority spin, and the conduction bottom in the other.", "HSE06 with spin–orbit coupling isn't set up here for magnets. The change that the coupling makes in r²SCAN would leave a gap of 3.38 eV, but what it does to this partly filled shell there needn't hold in HSE06.", "The remaining notes are on the crystal's structure and ground state.", "The magnetic order is undecided, since the lowest states are too close to rank with confidence.", "The gap depends on the order: in r²SCAN and on the same k-points, another state, with opposed spins and no net moment, has a gap that is 0.07 eV wider."]}, "run_times": {"this_property": ["HSE06 single point with band energies, 2 runs (10 atoms, 4×4×4 k-mesh, bands at 1 k-point, spin-polarised): 51 to 89 s each on 16 vCPUs (Intel Xeon).", "PBEsol+U single point, 2 runs (10 atoms, 25 k-points, spin-polarised): 9 s each on 4 vCPUs (Intel Xeon).", "PBEsol+U search for the lowest filling of the orbitals (10 atoms, 25 k-points, spin-polarised, light settings): 63 s on 4 vCPUs (Intel Xeon).", "Together these used 43 vCPU-minutes."]}}